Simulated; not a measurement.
{"formula": "C3H7O2N", "space_group": "P-1", "property": "spin–orbit splittings at the band edges", "method": {"name": "r²SCAN with spin–orbit coupling", "program": "dft", "known_error": "In our tests on 11 semiconductors with no atom heavier than tellurium, r²SCAN's split-off energies were typically 5% under the measured ones (in Carrier and Wei, arXiv:cond-mat/0403409), while its gaps are usually too narrow, and its spin splittings have had only one test against measurement (Sakano et al., arXiv:1205.3005)."}, "notes": ["The bands, and so the gap, were made self-consistent with spin–orbit coupling, with no atom moved.", "The crystal has an inversion, which with time reversal keeps every level twofold, so no band's spins are split.", "Coordinates of k are in the reciprocal axes of the conventional cell.", "The remaining notes are on the crystal's structure and ground state.", "In a crystal of molecules, the gap in r²SCAN+rVV10 was typically 35 to 45% narrower than by G₀W₀ in our tests."], "values": {"r²SCAN_gap_without_the_coupling_eV": 6.39, "r²SCAN_gap_with_the_coupling_eV": 6.39, "valence_top_at": "zone-boundary point k = (0, 0.5, 0.5)", "conduction_bottom_at": "near k = (0.12, 0, −0.21)", "valence_spin_splitting_meV": 0, "valence_spin_splitting_coefficient_α_eV_Å": 0, "conduction_spin_splitting_meV": 0, "conduction_spin_splitting_coefficient_α_eV_Å": 0}, "structure": {"cell": {"a": 4.925, "b": 7.042, "c": 7.027, "alpha": 79.57, "beta": 72.49, "gamma": 77.51}, "sites": [["C", "2i", 0.0402, 0.2712, 0.3417], ["C", "2i", 0.0755, 0.2159, 0.8589], ["C", "2i", 0.173, 0.4075, 0.7622], ["H", "2i", -0.082, 0.2315, 0.0049], ["H", "2i", -0.0228, 0.1606, 0.7647], ["H", "2i", 0.2655, 0.0134, 0.4296], ["H", "2i", 0.2744, 0.4622, 0.855], ["H", "2i", 0.2613, 0.1073, 0.8823], ["H", "2i", 0.3252, 0.3965, 0.6138], ["H", "2i", 0.4692, 0.2007, 0.3275], ["O", "2i", 0.0837, 0.4525, 0.2583], ["O", "2i", 0.2023, 0.7754, 0.5977], ["N", "2i", 0.2857, 0.1473, 0.3481]], "relaxed_in": "r²SCAN+rVV10", "starting_structure": "a measured one from the Crystallography Open Database"}, "ground_state": {"method": "r²SCAN+rVV10", "program": "dft", "energy_above_hull_meV_per_atom": 107, "magnetic_order": "none"}, "notes_on_the_results": {"notes": ["Without the coupling, neither edge is a threefold level that lies clear of the other bands, so no split-off energy is given.", "The remaining notes are on the crystal's structure and ground state.", "Its volume ends 13% smaller and its cell's c ends 9% shorter than in the measured structure from which it began. The calculation leaves out thermal and zero-point expansion.", "Another structure of this formula, a measured one (COD 4501605) in space group Pna2_1, made of separate C₃H₇O₂N molecules whose atoms are bonded differently, lies 32 meV per atom below the crystal."]}, "run_times": {"this_property": ["r²SCAN single point, 2 runs (26 atoms): 6 s (60 k-points) and 9 s (192 k-points) on 16 vCPUs (AMD EPYC).", "r²SCAN single point with band energies, 2 runs (26 atoms, 60 k-points): 7 s (bands at 37 k-points) and 9 s (bands at 186 k-points) on 16 vCPUs (AMD EPYC).", "r²SCAN+SOC single point with band energies (26 atoms, 60 k-points, with a search for the band edges over many further k-points): 13 s on 16 vCPUs (AMD EPYC).", "Together these used 12 vCPU-minutes."]}}